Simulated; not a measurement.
{"formula": "Ti5Fe3", "space_group": "P4/mmm", "property": "optical response and colour of a metal", "method": {"name": "r²SCAN", "program": "dft", "known_error": "In our tests on 21 metals, its reflectance near 633 nm missed the measured one by 4 percentage points in the median, but by 19 to 28 in copper, TiN and AuAl₂, and in an earlier test by 38 in VN."}, "notes": ["The spectrum is that of independent particles, without local fields or spin–orbit coupling. The free electrons' damping isn't calculated, but taken as 0.1 eV. The transitions between bands are smeared by 0.1 eV, and their lifetimes, which would smooth peaks and dips, are left out.", "A reflectance is a flat surface's at normal incidence, and the colour is that of its mirror reflection in daylight. They and ε are means over polarisations. The film is free-standing and has that mean ε, and the sunlight is AM1.5G. The sphere is far smaller than the wavelength, and a value for a range is a mean over photon energy.", "These are the figures of the magnetic order that is given, and can change much with that order. The plasma energy and colour can be far off if the moments are false.", "The lowest plasmon is taken as the first energy at which ε₁ rises through zero with an ε₂ under 2, or under 5 if that zero is sharp. The strongest peak of energy loss can lie far higher. Over 8 eV ε₁ often grazes zero, so the plasmon can be many eV wide, and another zero could have counted. Its energy hasn't been tested against measurement.", "The remaining notes are on the crystal's structure and ground state.", "r²SCAN puts the magnetic metals Cr, Fe and Co too low in energy beside many of their compounds, so one that has been made can seem unstable, most of all where that element is among its competing phases."], "caution": "The crystal's structure or ground state is in some doubt; see the notes after the results.", "structure": {"cell": {"a": 2.965, "c": 12.467}, "sites": [["Ti", "1a", 0, 0, 0], ["Ti", "2g", 0, 0, 0.2338], ["Ti", "2h", 0.5, 0.5, 0.3833], ["Fe", "1b", 0, 0, 0.5], ["Fe", "2h", 0.5, 0.5, 0.1174]], "relaxed_in": "r²SCAN", "starting_structure": "a calculated one from the Alexandria database"}, "values": {"unscreened_plasma_energy_of_free_electrons_eV": 3.41, "least_unscreened_plasma_energy_over_polarisations_eV": 2.35, "polarisation_of_plasmon_and_onset": "across c", "lowest_plasmon_eV": 10.06, "interband_onset_eV": null, "reflectance_percent": {"450 nm": 57, "550 nm": 58, "633 nm": 59, "650 nm": 58}, "permittivity_at_633_nm": {"ε1": 11, "ε2": 35}, "interband_ε2": {"0.5 eV": 53, "0.75 eV": 32, "1 eV": 28, "1.25 eV": 29, "1.5 eV": 27, "2 eV": 35, "3 eV": 26, "5 eV": 11}, "colour_CIELAB": {"L*": 81, "a*": 1, "b*": 1, "C*": 1}, "sunlight_absorbed_by_an_opaque_piece_percent": 42, "daylight_through_a_10_nm_film_percent": 13, "width_of_hyperbolic_range_eV": 0.0, "absorption_of_a_small_sphere_in_water_um2_per_um3": {"400 to 700 nm": 8.5, "700 to 1350 nm": 3.5}, "mean_interband_ε2_from_800_to_2500_nm": 31}, "ground_state": {"method": "r²SCAN", "program": "dft", "energy_above_hull_meV_per_atom": 47, "magnetic_order": "ferromagnetic", "kind_of_order_is_decided_in_this_method": false}, "notes_on_the_results": {"notes": ["The free electrons' plasma energy is 3.41 eV (3.8 across c and 2.3 along c). The plasmon is given for light polarised across c, where the crystal conducts best. That polarisation's ε₁ first rises through zero at 0.76 eV, but with an ε₂ of 27 that is too damped to count as a plasmon. The lowest zero that is sharp, or has little loss, is the plasmon at 10.06 eV.", "Up to 8 eV, the mean ε₂ of the transitions between bands has a local peak of 35 at 2.0 eV. For light polarised across c, the ε₂ of the transitions between bands is already over 1 at 0.3 eV, the lowest energy that is looked at, so no onset is given. A clear window, in which it stays under 1 just above the plasmon, is looked for only where the plasmon lies under 5 eV.", "At 633 nm, depending on the polarisation, it reflects 60% across c and 56% along c, a contrast of 3 points by the unrounded values.", "The absorption of a small sphere of it in water has no strong, clear peak between 0.5 and 5 eV, but rises to 36 μm² per μm³ by 5 eV. The sphere's plasmon needs ε₁ near −3.5 and a small ε₂.", "From 2.93 eV to 3.20 eV, ε₁ is negative for one polarisation and positive for another, and that is the widest of several such stretches. But to count as hyperbolic it has to be larger in size than ε₂ in both, and no such range is 0.05 eV wide. Within that stretch it comes nearest at 3.08 eV, where ε is −4.1 + 26i across c and 2.5 + 24i along c.", "The remaining notes are on the crystal's structure and ground state.", "The magnetic order is undecided, since the lowest states are too close to rank with confidence. DFT often gives a metal weak moments that the real one lacks, so this one's may not be real."]}, "run_times": {"this_property": ["r²SCAN single point with independent-particle optics (8 atoms, 864 k-points, 75 empty bands, k·p interpolation between the k-points, spin-polarised): 53 min on 4 vCPUs (AMD EPYC)."]}}